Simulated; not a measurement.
{"material": "amorphous Si₆₄Al₃₁Ca₅ oxide", "family": "silicate glasses and oxynitrides", "design": {"base": "Si", "second": "Ca", "second_percent": 5, "third": "Al", "third_percent": 31, "fourth": null, "fourth_percent": 0, "nitrogen": 0}, "nominal_atomic_percent": {"Al": 11.09, "Ca": 1.79, "O": 64.22, "Si": 22.9}, "method": "One cell of this glass, which learned potentials quenched from the melt and DFT then relaxed. One cell's values scatter about the glass's. Springs kept the hot anions from pairing. So fast a quench leaves more disorder than a real glass has, and the composition may really crystallise or unmix. VASP then calculated the cells in r²SCAN+rVV10 at one k-point, without spin. A cell counts as relaxed if no force is over 0.15 eV/Å. A learned potential proposes how the ions follow a strain or a field, and directions in which it slides are pinned. That can leave one cell's modulus a fifth too high. The moduli are Voigt's averages, an upper bound. Neighbours are counted within 1.32 times the cation's usual distance to its three nearest anions, and their means are over the cations. The mean bond length averages each kind of bond's median. The formation energy is from the elements' crystals and molecules, whose runs had their own cutoff and k-meshes, with no correction. The electrons' responses are plain r²SCAN's. The spectrum is of independent electrons on a finer mesh, with the empty bands raised by HSE06's shift. Tauc's line is fitted where α is 30,000 to 200,000 per cm, and no gap is given where it ends well below the cells' lowest transitions. The index is at 633 nm, from ε∞ in a finite field, with that spectrum's dispersion.", "check_against_measurements": {"summary": "Against measurements on dense films and bulk glasses of oxides and oxynitrides, this method's mean error, and its root-mean-square error in a change, were: density 1% low and 5% (45 cases); Young's modulus 18% low and 21% (29 cases); index 1% high and 3% (34 cases); dielectric constant κ 3% low and 37% (76 cases); Tauc gap 13% low and 23% (31 cases, and 1 with no value). Over amorphous materials of all sorts, they were 1% high and 2% for 50 bond lengths, and 1% high and 13% for 53 coordination numbers. No formation energy or thermal conductivity was compared.", "properties": {"density": {"bar": "met", "least_change_taken_as_resolved": "12%"}, "Young's modulus": {"bar": "missed, with an error in a change of 21% (23% among films), against a bar of 11% and 64% for predicting no change", "least_change_taken_as_resolved": "26%"}, "refractive index": {"bar": "missed, with an error in a change of 4.1% among films, against a bar of 3.5% and 19% for predicting no change", "least_change_taken_as_resolved": "7%"}, "dielectric constant κ": {"bar": "missed, with an error in a change of 37% (45% among films), against a bar of 15% and 90% for predicting no change", "least_change_taken_as_resolved": "57%"}, "Tauc gap": {"bar": "missed, with an error in a change of 23%, against a bar of 9% and 39% for predicting no change", "least_change_taken_as_resolved": "26%"}, "mean bond length": {"bar": "missed, with an error in a change of 2.7% among films, against a bar of 2% and 22% for predicting no change", "least_change_taken_as_resolved": "4%"}, "mean coordination number": {"bar": "missed, with an error in a change of 13% (15% among films), against a bar of 10% and 69% for predicting no change", "least_change_taken_as_resolved": "17%"}}}, "atoms_in_the_cell": {"Al": 12, "Ca": 2, "O": 66, "Si": 23}, "density_g_per_cm3": 2.308, "youngs_modulus_gpa": 64.729, "mean_coordination": 4.135, "mean_bond_length_angstrom": 1.741, "formation_energy_ev_per_atom": -3.015, "static_dielectric_constant": 4.852, "refractive_index": 1.498, "tauc_gap_ev": 6.511, "bulk_modulus_gpa": 40.297, "shear_modulus_gpa": 26.264, "electronic_dielectric_constant": 2.215, "hse06_gap_between_levels_at_gamma_ev": 5.045, "failures": [], "structure_from_the_learned_potential": {"cubic_cell_side_angstrom": 11.532, "positions_angstrom": {"Al": [[3.777, 7.599, 7.544], [5.033, 6.89, 1.862], [4.487, 5.424, 10.441], [8.865, 10.91, 6.963], [2.609, 10.337, 5.938], [1.054, 4.651, 9.745], [2.258, 8.318, 1.477], [1.386, 11.184, 10.234], [1.345, 8.818, 8.29], [7.31, 5.258, 6.825], [4.943, 0.241, 1.864], [7.027, 0.954, 0.332]], "Ca": [[5.948, 4.02, 1.996], [10.867, 8.044, 11.414]], "O": [[11.524, 0.352, 2.762], [8.354, 10.555, 2.52], [6.655, 5.944, 5.444], [8.467, 0.051, 0.122], [2.306, 7.331, 8.704], [3.346, 0.119, 6.811], [0.86, 0.22, 0.235], [11.466, 8.848, 7.288], [0.92, 7.22, 1.67], [5.564, 10.742, 9.193], [3.286, 9.689, 4.512], [0.515, 6.361, 10.275], [9.773, 2.078, 8.347], [7.079, 0.398, 4.506], [10.588, 10.087, 1.107], [3.787, 8.134, 2.364], [6.027, 10.773, 6.53], [5.696, 8.506, 7.823], [4.798, 1.655, 9.672], [0.483, 4.602, 1.11], [2.681, 7.832, 11.358], [7.937, 1.034, 6.793], [0.245, 3.328, 10.463], [0.646, 0.783, 9.142], [6.608, 2.561, 11.396], [1.261, 4.411, 8.082], [0.417, 2.159, 6.926], [7.894, 10.059, 8.103], [4.884, 3.076, 3.557], [0.436, 5.362, 3.536], [6.682, 1.014, 2.082], [5.355, 1.765, 6.203], [3.644, 1.313, 2.082], [5.426, 4.205, 9.697], [0.878, 9.511, 9.827], [7.929, 4.822, 2.098], [7.259, 6.28, 8.195], [10.696, 2.292, 1.247], [4.752, 6.685, 9.111], [8.578, 8.946, 0.308], [1.569, 9.836, 1.857], [4.253, 6.732, 6.1], [6.359, 7.873, 1.297], [10.537, 11.414, 7.385], [8.139, 3.763, 6.931], [5.078, 5.983, 3.379], [5.43, 0.063, 0.098], [2.788, 9.085, 7.216], [6.772, 8.056, 10.167], [3.038, 2.768, 7.033], [0.905, 10.626, 5.626], [8.258, 6.458, 11.484], [10.139, 6.327, 1.664], [2.221, 3.36, 3.082], [4.863, 5.695, 0.581], [1.359, 4.084, 5.496], [3.115, 1.506, 4.688], [7.196, 2.354, 8.91], [9.117, 1.447, 3.181], [3.138, 11.15, 10.227], [11.267, 2.815, 3.798], [9.652, 10.028, 5.676], [5.145, 10.351, 2.752], [5.515, 8.252, 4.371], [9.618, 4.312, 0.05], [2.715, 5.316, 10.317]], "Si": [[4.44, 9.183, 3.574], [4.614, 0.116, 10.147], [8.982, 10.354, 1.029], [2.074, 6.863, 10.263], [6.244, 7.305, 8.86], [3.687, 1.543, 6.2], [8.899, 5.396, 1.031], [0.141, 5.879, 2.048], [1.524, 3.364, 6.918], [0.468, 10.94, 1.525], [5.976, 2.746, 9.908], [5.326, 6.677, 4.848], [11.136, 10.092, 6.335], [7.858, 0.451, 3.111], [7.401, 7.817, 0.119], [11.031, 3.561, 0.318], [10.68, 1.734, 2.763], [0.967, 3.874, 3.962], [11.196, 1.282, 8.037], [6.296, 10.052, 7.96], [8.312, 2.412, 7.776], [6.479, 0.673, 5.953], [3.506, 2.356, 3.336]]}}, "structure_relaxed_by_dft": {"cubic_cell_side_angstrom": 11.485, "positions_angstrom": {"Al": [[3.76, 7.571, 7.512], [5.013, 6.842, 1.855], [4.468, 5.388, 10.383], [8.822, 10.853, 6.914], [2.607, 10.312, 5.919], [1.041, 4.624, 9.724], [2.265, 8.29, 1.464], [1.379, 11.117, 10.204], [1.33, 8.776, 8.249], [7.326, 5.257, 6.8], [4.937, 0.254, 1.856], [7.009, 0.967, 0.308]], "Ca": [[5.922, 3.977, 1.992], [10.815, 8.022, 11.346]], "O": [[0.0, 0.349, 2.778], [8.321, 10.515, 2.502], [6.645, 5.928, 5.429], [8.453, 0.07, 0.102], [2.291, 7.297, 8.664], [3.325, 0.134, 6.821], [0.869, 0.246, 0.242], [11.409, 8.8, 7.242], [0.926, 7.196, 1.638], [5.55, 10.704, 9.153], [3.311, 9.682, 4.499], [0.506, 6.333, 10.244], [9.736, 2.043, 8.346], [7.018, 0.394, 4.48], [10.561, 10.054, 1.09], [3.782, 8.099, 2.36], [5.992, 10.727, 6.494], [5.649, 8.468, 7.78], [4.737, 1.651, 9.639], [0.466, 4.567, 1.116], [2.708, 7.795, 11.309], [7.912, 1.022, 6.753], [0.258, 3.275, 10.424], [0.672, 0.745, 9.084], [6.564, 2.571, 11.341], [1.195, 4.425, 8.051], [0.418, 2.15, 6.892], [7.867, 9.995, 8.062], [4.885, 3.035, 3.573], [0.43, 5.369, 3.524], [6.665, 1.028, 2.058], [5.327, 1.781, 6.204], [3.619, 1.304, 2.082], [5.401, 4.19, 9.598], [0.853, 9.445, 9.801], [7.888, 4.798, 2.082], [7.252, 6.272, 8.174], [10.623, 2.266, 1.256], [4.718, 6.656, 9.069], [8.545, 8.915, 0.297], [1.586, 9.806, 1.855], [4.222, 6.693, 6.072], [6.336, 7.836, 1.313], [10.491, 11.359, 7.334], [8.118, 3.748, 6.927], [5.039, 5.937, 3.367], [5.415, 0.068, 0.097], [2.772, 9.056, 7.188], [6.71, 8.053, 10.133], [3.024, 2.79, 7.048], [0.909, 10.587, 5.586], [8.208, 6.429, 11.406], [10.088, 6.31, 1.631], [2.226, 3.369, 3.065], [4.85, 5.654, 0.569], [1.373, 4.09, 5.478], [3.078, 1.518, 4.699], [7.151, 2.278, 8.87], [9.084, 1.441, 3.216], [3.124, 11.053, 10.205], [11.227, 2.822, 3.796], [9.601, 9.982, 5.617], [5.158, 10.31, 2.725], [5.518, 8.213, 4.353], [9.57, 4.283, 0.028], [2.698, 5.278, 10.276]], "Si": [[4.449, 9.147, 3.555], [4.587, 0.103, 10.108], [8.955, 10.321, 1.014], [2.069, 6.834, 10.221], [6.21, 7.28, 8.826], [3.662, 1.562, 6.21], [8.85, 5.372, 1.004], [0.132, 5.866, 2.028], [1.505, 3.374, 6.904], [0.479, 10.907, 1.527], [5.935, 2.73, 9.846], [5.307, 6.637, 4.831], [11.088, 10.044, 6.28], [7.82, 0.455, 3.103], [7.362, 7.792, 0.117], [10.975, 3.521, 0.314], [10.637, 1.729, 2.779], [0.973, 3.885, 3.948], [11.156, 1.261, 8.002], [6.266, 10.004, 7.918], [8.285, 2.388, 7.754], [6.44, 0.683, 5.93], [3.49, 2.347, 3.34]]}}, "run_times": ["melt and quench on the learned potential PET-MAD-S 1.6 (with VASP's single points, to correct its pressure), 6 runs (98 to 103 atoms): 6,638 to 7,495 s each on 4 vCPUs (AMD EPYC).", "r²SCAN+rVV10 relaxation in VASP, 6 runs (98 to 103 atoms): 307 to 1,098 s each on 16 vCPUs (AMD EPYC, Intel Xeon).", "r²SCAN response to a field in VASP, 4 runs (98 to 103 atoms): 1,073 to 1,875 s each on 16 vCPUs (AMD EPYC).", "r²SCAN+rVV10 force constants in VASP, 4 runs (98 to 103 atoms): 464 to 950 s each on 16 vCPUs (AMD EPYC).", "r²SCAN+rVV10 elastic constants in VASP, 6 runs (98 to 103 atoms): 675 to 4,023 s each on 16 vCPUs (AMD EPYC, Intel Xeon).", "HSE06 levels in VASP, 4 runs (98 to 103 atoms): 157 to 263 s each on 16 vCPUs (AMD EPYC).", "r²SCAN optical spectrum in VASP, 4 runs (98 to 103 atoms): 373 to 723 s each on 16 vCPUs (AMD EPYC, Intel Xeon).", "r²SCAN response to a field in VASP (again, by damped steps, as the Born charges had missed their sum rule) (98 atoms): 2,482 s on 16 vCPUs (AMD EPYC)."]}